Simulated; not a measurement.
{"formula": "Sc2SnTe4", "space_group": "C2/m", "property": "relaxed structure and formation energy", "method": {"name": "r²SCAN+rVV10", "program": "our DFT code", "known_error": "On compounds with a large volume per atom in our tests, it missed measured formation enthalpies by 0.06 eV per atom and volumes by 1.7% on average. Its competing phases and elements may have used any of our builds. Put on one zero, their energies agreed within 0.13 meV per atom in nine of ten, but about one magnetic run in fifty ended in another state."}, "notes": ["A learned potential took the relaxation's first steps, and DFT finished it. No distortion of lower symmetry was looked for, except any that an order of spins or orbitals brings, so the crystal may be unstable against one.", "The hull is built from a list of measured and predicted phases of these elements, in the same method. Most of those were relaxed by a learned potential and then loosely by DFT, which in a few left the potential's cell as it was.", "In our tests the cohesive energies of 22 transition metals missed by 0.4 eV per atom on average, and a compound carries its elements' errors in proportion.", "A label such as Te1 counts that element's sites, in the structure's order.", "The formation energy is relative to hcp Sc (ferromagnetic in r²SCAN+rVV10, unlike the real metal; the moments lower that metal by about 40 meV per Sc atom), grey Sn and trigonal Te.", "Our list of phases has no other structure of this formula, so none was compared."], "caution": "Some of these results are doubtful; see the notes after them.", "structure": {"cell": {"a": 16.125, "b": 4.199, "c": 7.226, "beta": 114.55}, "sites": [["Sc", "4i", 0.259, 0, 0.278], ["Sn", "2a", 0, 0, 0], ["Te", "4i", 0.129, 0, 0.4681], ["Te", "4i", 0.3565, 0, 0.0145]], "relaxed_in": "r²SCAN+rVV10", "before_relaxation": {"source": "a calculated one from the Alexandria database", "space_group": "C2/m", "cell": {"a": 16.334, "b": 4.221, "c": 7.271, "beta": 114.37}, "sites": [["Sc", "4i", 0.2581, 0, 0.2784], ["Sn", "2a", 0, 0, 0], ["Te", "4i", 0.1302, 0, 0.469], ["Te", "4i", 0.3551, 0, 0.013]]}}, "values": {"formation_energy_eV_per_atom": -1.066, "energy_above_hull_meV_per_atom": 44, "cohesive_energy_eV_per_atom": 4.2, "band_gap_eV": 0.09, "gap_is_direct": false, "least_direct_gap_eV": 0.62, "density_g_per_cm3": 5.37, "volume_Å3_per_atom": 31.79, "magnetic_order": "none", "formation_energy_with_spin_orbit_eV_per_atom": -1.056, "band_gap_with_spin_orbit_eV": 0.0, "states_at_fermi_level_with_spin_orbit_per_eV_per_atom": 0.01, "dimensions_of_bonding": 3, "is_polar": false, "nearest_neighbours_Å": {"Sc–Te": 2.88, "Sn–Te": 3.15}, "neighbours": {"Sc": "6 Te at 2.88 to 3.01 Å [ScTe₆ octahedron, angles 83 to 95°]", "Sn": "6 Te (2 at 3.15 and 4 at 3.16 Å) [SnTe₆ octahedron, angles 83 to 97°]", "Te1": "3 Sc (2 at 2.88 and 1 at 2.94 Å) and 1 Sn at 3.15 Å", "Te2": "3 Sc (1 at 2.93 and 2 at 3.01 Å) and 2 Sn at 3.16 Å"}, "shortest_distances_of_other_pairs_Å": {"Sc–Sn": 3.81, "Sc–Sc": 3.94}, "lowest_mixture_of_other_formulas": [{"formula": "Sc2Te3", "space_group": "Fddd", "share_of_atoms": 0.714, "formation_energy_eV_per_atom": -1.442, "structure_is_from": "the Materials Project"}, {"formula": "SnTe", "space_group": "Fm-3m", "share_of_atoms": 0.286, "formation_energy_eV_per_atom": -0.283, "structure_is_from": "the Materials Project"}], "energy_above_that_mixture_meV_per_atom": 44}, "notes_on_the_results": {"notes": ["The values with spin–orbit coupling rest on a further run, with no atom moved. All the others leave it out. In our tests on six compounds, our DFT code and VASP differed by 0.01 eV per atom on average in the coupling's effect on the formation energy. The states at the Fermi level that it has with the coupling are averaged over about 0.1 eV, and the mesh of k-points doesn't resolve so few.", "With a gap as narrow as this crystal's, r²SCAN+rVV10 can put the wrong valley lowest, as it does in Ge.", "Through its 6 Te, Sc shares a face with 1 Sn, edges with 6 Sc, and corners with 6 Sn. Through its 6 Te, Sn shares faces with 2 Sc, edges with 2 Sn, and corners with 12 Sc.", "The relaxed crystal is itself among the listed phases, one from Alexandria.", "No lower state came from starting with parallel spins.", "The band gap is indirect, from the zone-boundary point k = (1, 0, 0) to the zone-boundary point k = (0.5, 0.5, −0.5). The least direct gap lies at a point near k = (0.91, 0, −0.27). Here k is in the reciprocal axes of the conventional cell.", "With spin–orbit coupling any gap is at most 0.02 eV.", "In r²SCAN+rVV10, a gap as narrow as this crystal's is often half the real one, or less."]}, "run_times": {"relaxation_and_ground_state": ["The learned potential PET-MAD, first guess at the structure, which DFT may not use (7 atoms): 10 s on 4 vCPUs (AMD EPYC).", "Our DFT code, r²SCAN+rVV10 single point, 4 runs (7 atoms): from 8 s (48 k-points, spin-polarised) to 23 s (432 k-points) on 4 vCPUs (Intel Xeon), summing to 61 s.", "Our DFT code, r²SCAN+rVV10 single point, 2 runs (7 atoms): 6 s (160 k-points, spin-polarised, light settings) and 9 s (192 k-points) on 16 vCPUs (Intel Xeon).", "Our DFT code, r²SCAN+rVV10 single point (7 atoms, 135 k-points): 3 s on one H100 GPU.", "Our DFT code, r²SCAN+rVV10 relaxation (7 atoms, 80 k-points, 5 steps): 13 s on 4 vCPUs (AMD EPYC).", "Our DFT code, r²SCAN+rVV10 single point with band energies, 2 runs (7 atoms, 192 k-points): 12 s (bands at 282 k-points) and 12 s (bands at 23 k-points) on 16 vCPUs.", "Our DFT code, r²SCAN+rVV10 single point with band energies (7 atoms, 192 k-points, bands at 11 k-points): 13 s on 4 vCPUs (Intel Xeon 6975P-C).", "Our DFT code, r²SCAN+rVV10+SOC single point with band energies (7 atoms, 135 k-points, bands at 12 k-points): 32 s on 16 vCPUs (AMD EPYC).", "Our DFT code, r²SCAN+rVV10+SOC single point with density of states (7 atoms, 80 k-points, 640-point k-mesh for the density of states): 1.7 min on 16 vCPUs (AMD EPYC).", "Together these used 53 vCPU-minutes and 3 s of an H100."]}}